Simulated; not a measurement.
{"formula": "Pt3Ga", "space_group": "Pm-3m", "property": "orbital make-up of the electronic states", "method": {"name": "r²SCAN, with Löwdin's projections of the states", "program": "our DFT code", "known_error": "In our tests on 61 crystals, our DFT code and VASP agreed within 0.05 eV on a centre and 1 point on a share nine times in ten, but another choice of orbitals often changes a share by 10 to 60% of itself, and typically moves a centre by 0.1 eV, or by 0.3 for an early metal's d and 0.7 for a metal's p."}, "notes": ["Our DFT code projects the states on free atoms' orbitals, made orthogonal by Löwdin's method, and our own script averages over energy, so counts and shares are approximate.", "A shell's centre is the mean energy of the middle 80% of its filled states, over all its element's atoms, and its marks are the means around their 10% and 90% points. Its count includes its share of the bonds, so a formally empty shell has one too.", "Energies are from the Fermi level, and states are counted down to −12 eV, or −17 for Ga 4s and Ga 4p. A shell may have gaps between its marks, so its centre is a mean and needn't be a level. Weight in a distant band can pull a mark far out, and the centre too.", "Densities of states are of both spins, and are converged to about 5%, except beside narrow peaks and in dips. Those at the Fermi level are averaged over about 0.1 eV, so beside a steep edge they take in its tail.", "The rest of the states lies in shells that aren't named, such as most elements' outer s, or in no orbital, as between the atoms. Most metals' empty p shells aren't projected on, so their neighbours' counts and shares take in part of that weight.", "These states are calculated without spin–orbit coupling, which would split Pt 5d.", "The remaining notes are on the crystal's structure and ground state.", "A real form can lie above another if it is made at high pressure or temperature. DFT can also misrank two forms, as r²SCAN puts rutile above anatase, and hcp Co above bcc."], "structure": {"cell": {"a": 3.908}, "sites": [["Pt", "3c", 0, 0.5, 0.5], ["Ga", "1a", 0, 0, 0]], "relaxed_in": "r²SCAN", "starting_structure": "a calculated one from the Materials Project"}, "values": {"filled_shells": {"Pt 5d": {"electrons_per_atom": 8.9, "centre_eV": -3.43, "lower_mark_eV": -6.0, "upper_mark_eV": -1.1}, "Ga 4s": {"electrons_per_atom": 1.3, "centre_eV": -6.59, "lower_mark_eV": -9.7, "upper_mark_eV": -0.5}, "Ga 4p": {"electrons_per_atom": 2.1, "centre_eV": -4.92, "lower_mark_eV": -7.8, "upper_mark_eV": -1.6}}, "states_at_the_fermi_level_per_eV_per_atom": 0.68, "mean_states_per_eV_per_atom_in_ranges_from_the_fermi_level": {"−1.5 to 0 eV": 0.87, "−0.3 to 0 eV": 0.67, "0 to 0.3 eV": 0.54, "0 to 1.5 eV": 0.24}, "shares_at_the_fermi_level_percent": {"Pt 5d": 86, "Ga 4s": 5, "Ga 4p": 5, "the rest": 4}, "states_at_the_fermi_level_per_eV_per_atom_of_its_element": {"Pt 5d": 0.78, "Ga 4s": 0.14, "Ga 4p": 0.13}}, "ground_state": {"method": "r²SCAN", "program": "our DFT code", "energy_above_hull_meV_per_atom": 21, "magnetic_order": "none"}, "notes_on_the_results": {"notes": ["Within 1.5 eV of the Fermi level the density of states, per eV and atom and averaged over about 0.1 eV, is highest (1.60) at the lower end of that range. Within 1.5 eV of the Fermi level it is lowest (0.067) at +0.85 eV.", "The remaining notes are on the crystal's structure and ground state.", "The crystal lies 21 meV per atom above another structure of this formula, a measured one (COD 1523390) in space group P4/mbm."]}, "run_times": {"this_property": ["Our DFT code, r²SCAN single point with density of states (4 atoms, 9×9×9 k-mesh, 17×17×17 k-mesh for the density of states): 9 s on 4 vCPUs (AMD EPYC)."]}}